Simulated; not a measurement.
{"material": "Rh(111) on AlF₃(01−12) (rhombohedral trifluoride structure)", "family": "metal films on oxides and halides", "design": {"metal": "Rh(111)", "substrate": "AlF3(01-12)"}, "interface": "Rh(111) on AlF₃(01−12) (rhombohedral trifluoride structure)", "metal_structure": "fcc", "model": "A clean film on a clean face, at 0 K. It is strained to a common cell with at least six of its atoms to a layer, and never to a smaller one or a multiple of that, even where the two lattices match, so it usually meets the face at many different sites. The work of adhesion is the work to part them, or twice the metal's surface energy if that is less. The contact angle follows from it by the Young–Dupré equation.", "method": "r²SCAN+rVV10 with PAW at 450 eV, in the DFT code. The learned potential PET-MAD searched for the face's reconstruction and the film's placing, and DFT relaxed the lowest that it found, with the ceramic's lower half held and the film's outer layers rigid. There is no dipole correction. Each material's crystal and surface energy, and an insulator's band edges, were calculated once beforehand, and aren't among this design's timed runs.", "check_against_measurements": {"summary": "The work of adhesion was compared with published wetting, mostly read at second hand (Harding 1970, Ogino 1973, Li 1992, Gladkikh 2015, and others). Nearly all is of liquid drops, whose works were divided by 0.78, the median ratio of the liquids' measured tensions to the calculated surface energies. On 46 pairs, changes were 0.73 J/m² off, against 0.84 for predicting none, but changes of substrate alone were no better than predicting none, and Fe, Co and Ni on silica came out about 1 J/m² too low. So the least change is supported only for a change of metal. A single contact angle, fitted to all pairs, does better, at 0.60. Pairs that reacted in the laboratory were left out, though some are allowed here, such as Ti on MgO. The angle was not scored, and the height and the barrier are unchecked. Three pairs that were found later, on Y₂O₃ and BaTiO₃, were missed by 0.4 to 0.6 J/m², and leave those figures nearly as they are. Only 16 of the listed crystals were compared, so the rest are unchecked, as are films of Sb, Bi and compounds.", "properties": {"work of adhesion": {"bar": "missed, with an error in a change of 0.73 J/m² where at most 0.45 was allowed, and 73% of signs right where 80% were needed", "least_change_taken_as_resolved": "0.8 J/m²"}}, "failed": {"a work of adhesion's change between two substrates": "an error in a change of 0.68 J/m², against a bar of 0.45 and 0.60 for predicting no change"}}, "known_limit": "The work to part is the strained film's, while the metal's surface energy is the unstrained one. The contact angle, the cap on the work of adhesion and any interface energy therefore mix the two, and may be biased where the strain changes the film's area by over 5%, as it does in this cell. The size of that bias wasn't calculated.", "warnings": ["This face is polar, so half of its outermost plane was moved to the slab's other side. A real one may be compensated otherwise."], "work_of_adhesion_J_per_m2": 0.47, "work_to_part_J_per_m2": 0.47, "work_to_part_before_sides_relax_J_per_m2": 0.52, "work_to_part_by_PET_MAD_J_per_m2": 0.24, "given_back_as_sides_relax_J_per_m2": {"film": 0.01, "ceramic": 0.04}, "contact_angle_degrees": 146, "metal_surface_energy_J_per_m2": 2.67, "ceramic_surface_energy_mean_of_both_faces_J_per_m2": 1.2, "first_layer_above_highest_ceramic_atom_angstrom": 2.15, "first_layer_to_nearest_ceramic_atom": {"Rh–F": {"least_angstrom": 2.23, "mean_angstrom": 2.98, "film_atoms": 14, "film_atoms_near_the_least": 4, "near_means_within_angstrom": 0.35}, "Rh–Al": {"least_angstrom": 3.79, "mean_angstrom": 4.11, "film_atoms": 14, "film_atoms_near_the_least": 9, "near_means_within_angstrom": 0.35}}, "in_the_top_angstrom_of_a_cell_of_the_bare_face": "1 F", "area_angstrom2": 96.1, "film_principal_strains": [0.0671, 0.0349], "angle_as_laid_between_film_shortest_in_plane_bond_and_face_shortest_repeat_degrees": 30.8, "k_mesh": [5, 2, 1], "electron_barrier_with_HSE06_edges_eV": 2.25, "ceramic_HSE06_gap_on_its_mesh_eV": 10.71, "barrier_range_over_the_middle_atoms_eV": 1.22, "barrier_definition": "The bulk's HSE06 conduction edge, lined up on the electrostatic potential at the slab's middle atoms, less the slab's r²SCAN+rVV10 Fermi level. The range is the span of those atoms' line-ups. That span is between single sites of a thin, relaxed slab, and isn't the mean's error. In 173 test designs the innermost atoms alone moved the mean by at most about 0.25 eV.", "bulk_HSE06_and_r2SCAN_edges_seconds_on_16_CPUs": 45, "crystals": ["AlF₃ is indexed in R-3c, with a = 4.802 Å, c = 12.491 Å, as DFT relaxed it. It started from the Crystallography Open Database's entry 1000467, which PET-MAD relaxed first."], "structure_relaxed_by_PET_MAD": {"cell_angstrom": [[4.802, 0.0, 0.0], [0.0, 20.009, 0.0], [0.0, 0.0, 29.993]], "elements": ["F", "F", "F", "F", "F", "F", "F", "F", "F", "F", "F", "F", "Al", "Al", "Al", "Al", "Al", "Al", "Al", "Al", "F", "F", "F", "F", "F", "F", "F", "F", "F", "F", "F", "F", "F", "F", "F", "F", "F", "F", "F", "F", "F", "F", "F", "F", "Al", "Al", "Al", "Al", "Al", "Al", "Al", "Al", "F", "F", "F", "F", "F", "F", "F", "F", "F", "F", "F", "F", "F", "F", "F", "F", "F", "F", "F", "F", "F", "F", "F", "F", "Al", "Al", "Al", "Al", "Al", "Al", "Al", "Al", "F", "F", "F", "F", "F", "F", "F", "F", "F", "F", "F", "F", "Rh", "Rh", "Rh", "Rh", "Rh", "Rh", "Rh", "Rh", "Rh", "Rh", "Rh", "Rh", "Rh", "Rh", "Rh", "Rh", "Rh", "Rh", "Rh", "Rh", "Rh", "Rh", "Rh", "Rh", "Rh", "Rh", "Rh", "Rh", "Rh", "Rh", "Rh", "Rh", "Rh", "Rh", "Rh", "Rh", "Rh", "Rh", "Rh", "Rh", "Rh", "Rh", "Rh", "Rh", "Rh", "Rh", "Rh", "Rh", "Rh", "Rh", "Rh", "Rh", "Rh", "Rh", "Rh", "Rh"], "positions_angstrom": [[2.884, 2.199, 5.5], [2.884, 7.201, 5.5], [2.884, 12.204, 5.5], [2.884, 17.206, 5.5], [1.29, 0.629, 6.813], [1.29, 5.631, 6.813], [1.29, 10.633, 6.813], [1.29, 15.635, 6.813], [0.893, 3.173, 6.856], [0.893, 8.175, 6.856], [0.893, 13.177, 6.856], [0.893, 18.179, 6.856], [0.002, 4.584, 7.382], [0.002, 9.586, 7.382], [0.002, 14.588, 7.382], [0.002, 19.59, 7.382], [2.368, 2.1, 7.082], [2.368, 7.102, 7.082], [2.368, 12.104, 7.082], [2.368, 17.106, 7.082], [3.357, 3.596, 7.564], [3.357, 8.598, 7.564], [3.357, 13.6, 7.564], [3.357, 18.602, 7.564], [3.769, 0.99, 7.54], [3.769, 5.992, 7.54], [3.769, 10.994, 7.54], [3.769, 15.996, 7.54], [1.941, 2.004, 8.924], [1.941, 7.006, 8.924], [1.941, 12.009, 8.924], [1.941, 17.011, 8.924], [0.547, 4.514, 9.027], [0.547, 9.516, 9.027], [0.547, 14.518, 9.027], [0.547, 19.52, 9.027], [3.844, 2.928, 10.357], [3.844, 7.931, 10.357], [3.844, 12.933, 10.357], [3.844, 17.935, 10.357], [3.358, 0.427, 10.357], [3.358, 5.43, 10.357], [3.358, 10.432, 10.357], [3.358, 15.434, 10.357], [2.401, 1.911, 10.707], [2.401, 6.913, 10.707], [2.401, 11.916, 10.707], [2.401, 16.918, 10.707], [0.0, 4.412, 10.707], [0.0, 9.414, 10.707], [0.0, 14.417, 10.707], [0.0, 19.419, 10.707], [1.438, 3.377, 11.116], [1.436, 8.379, 11.115], [1.437, 13.382, 11.115], [1.439, 18.385, 11.116], [0.97, 0.887, 11.115], [0.97, 5.888, 11.115], [0.97, 10.891, 11.116], [0.97, 15.894, 11.115], [4.326, 4.309, 12.518], [4.318, 9.307, 12.521], [4.323, 14.327, 12.521], [4.317, 19.323, 12.515], [2.953, 1.806, 12.423], [2.949, 6.82, 12.426], [2.972, 11.816, 12.408], [2.964, 16.802, 12.416], [1.388, 0.285, 13.954], [1.392, 5.302, 13.939], [1.384, 10.298, 13.894], [1.383, 15.289, 13.972], [0.943, 2.693, 13.942], [0.939, 7.71, 13.955], [0.918, 12.691, 13.871], [0.934, 17.692, 13.871], [4.751, 4.218, 14.294], [4.747, 9.235, 14.306], [4.739, 14.2, 14.306], [4.746, 19.2, 14.288], [2.413, 1.717, 14.064], [2.41, 6.739, 14.068], [2.392, 11.733, 14.032], [2.404, 16.72, 14.048], [3.286, 3.15, 14.606], [3.288, 8.162, 14.626], [3.249, 13.164, 14.589], [3.268, 18.152, 14.595], [3.721, 0.683, 14.649], [3.717, 5.7, 14.64], [3.698, 10.71, 14.63], [3.715, 15.695, 14.652], [0.453, 4.123, 15.922], [0.47, 9.199, 15.929], [0.45, 14.034, 15.923], [0.459, 19.049, 15.907], [7.328, 14.408, 18.15], [4.893, 12.953, 18.11], [7.301, 17.214, 18.137], [4.891, 15.851, 18.141], [7.32, 20.154, 18.134], [4.903, 18.664, 18.113], [7.311, 22.922, 18.138], [4.895, 21.546, 18.146], [7.304, 25.866, 18.133], [4.905, 24.412, 18.118], [7.331, 28.649, 18.138], [4.891, 27.224, 18.144], [7.294, 31.555, 18.133], [4.898, 30.126, 18.102], [4.109, 14.396, 20.215], [6.53, 12.968, 20.21], [4.147, 17.284, 20.182], [6.528, 15.82, 20.215], [4.118, 20.106, 20.207], [6.527, 18.688, 20.205], [4.12, 22.979, 20.204], [6.528, 21.539, 20.215], [4.139, 25.798, 20.189], [6.524, 24.395, 20.208], [4.109, 28.686, 20.21], [6.53, 27.259, 20.216], [4.172, 31.536, 20.15], [6.532, 30.106, 20.203], [5.742, 14.394, 22.306], [3.341, 12.964, 22.306], [5.742, 17.252, 22.306], [3.341, 15.823, 22.306], [5.742, 20.11, 22.306], [3.341, 18.681, 22.306], [5.742, 22.969, 22.306], [3.341, 21.54, 22.306], [5.742, 25.827, 22.306], [3.341, 24.398, 22.306], [5.742, 28.686, 22.306], [3.341, 27.256, 22.306], [5.742, 31.544, 22.306], [3.341, 30.115, 22.306], [7.342, 14.394, 24.493], [4.942, 12.964, 24.493], [7.342, 17.252, 24.493], [4.942, 15.823, 24.493], [7.342, 20.11, 24.493], [4.942, 18.681, 24.493], [7.342, 22.969, 24.493], [4.942, 21.54, 24.493], [7.342, 25.827, 24.493], [4.942, 24.398, 24.493], [7.342, 28.686, 24.493], [4.942, 27.256, 24.493], [7.342, 31.544, 24.493], [4.942, 30.115, 24.493]]}, "structure_relaxed_by_DFT": {"cell_angstrom": [[4.802, 0.0, 0.0], [0.0, 20.009, 0.0], [0.0, 0.0, 29.993]], "elements": ["F", "F", "F", "F", "F", "F", "F", "F", "F", "F", "F", "F", "Al", "Al", "Al", "Al", "Al", "Al", "Al", "Al", "F", "F", "F", "F", "F", "F", "F", "F", "F", "F", "F", "F", "F", "F", "F", "F", "F", "F", "F", "F", "F", "F", "F", "F", "Al", "Al", "Al", "Al", "Al", "Al", "Al", "Al", "F", "F", "F", "F", "F", "F", "F", "F", "F", "F", "F", "F", "F", "F", "F", "F", "F", "F", "F", "F", "F", "F", "F", "F", "Al", "Al", "Al", "Al", "Al", "Al", "Al", "Al", "F", "F", "F", "F", "F", "F", "F", "F", "F", "F", "F", "F", "Rh", "Rh", "Rh", "Rh", "Rh", "Rh", "Rh", "Rh", "Rh", "Rh", "Rh", "Rh", "Rh", "Rh", "Rh", "Rh", "Rh", "Rh", "Rh", "Rh", "Rh", "Rh", "Rh", "Rh", "Rh", "Rh", "Rh", "Rh", "Rh", "Rh", "Rh", "Rh", "Rh", "Rh", "Rh", "Rh", "Rh", "Rh", "Rh", "Rh", "Rh", "Rh", "Rh", "Rh", "Rh", "Rh", "Rh", "Rh", "Rh", "Rh", "Rh", "Rh", "Rh", "Rh", "Rh", "Rh"], "positions_angstrom": [[2.884, 2.199, 5.5], [2.884, 7.201, 5.5], [2.884, 12.204, 5.5], [2.884, 17.206, 5.5], [1.29, 0.629, 6.813], [1.29, 5.631, 6.813], [1.29, 10.633, 6.813], [1.29, 15.635, 6.813], [0.893, 3.173, 6.856], [0.893, 8.175, 6.856], [0.893, 13.177, 6.856], [0.893, 18.179, 6.856], [0.002, 4.584, 7.382], [0.002, 9.586, 7.382], [0.002, 14.588, 7.382], [0.002, 19.59, 7.382], [2.368, 2.1, 7.082], [2.368, 7.102, 7.082], [2.368, 12.104, 7.082], [2.368, 17.106, 7.082], [3.357, 3.596, 7.564], [3.357, 8.598, 7.564], [3.357, 13.6, 7.564], [3.357, 18.602, 7.564], [3.769, 0.99, 7.54], [3.769, 5.992, 7.54], [3.769, 10.994, 7.54], [3.769, 15.996, 7.54], [1.941, 2.004, 8.924], [1.941, 7.006, 8.924], [1.941, 12.009, 8.924], [1.941, 17.011, 8.924], [0.547, 4.514, 9.027], [0.547, 9.516, 9.027], [0.547, 14.518, 9.027], [0.547, 19.52, 9.027], [3.844, 2.928, 10.357], [3.844, 7.931, 10.357], [3.844, 12.933, 10.357], [3.844, 17.935, 10.357], [3.358, 0.427, 10.357], [3.358, 5.43, 10.357], [3.358, 10.432, 10.357], [3.358, 15.434, 10.357], [2.401, 1.911, 10.707], [2.401, 6.913, 10.707], [2.401, 11.916, 10.707], [2.401, 16.918, 10.707], [0.0, 4.412, 10.707], [0.0, 9.414, 10.707], [0.0, 14.417, 10.707], [0.0, 19.419, 10.707], [1.443, 3.386, 11.066], [1.442, 8.388, 11.064], [1.443, 13.391, 11.064], [1.444, 18.394, 11.065], [0.96, 0.897, 11.062], [0.961, 5.898, 11.062], [0.961, 10.9, 11.062], [0.96, 15.904, 11.061], [4.331, 4.316, 12.47], [4.34, 9.311, 12.478], [4.339, 14.33, 12.476], [4.339, 19.329, 12.474], [2.91, 1.802, 12.415], [2.909, 6.827, 12.414], [2.92, 11.819, 12.403], [2.913, 16.803, 12.411], [1.374, 0.311, 13.921], [1.379, 5.321, 13.856], [1.384, 10.312, 13.854], [1.379, 15.302, 13.915], [0.95, 2.728, 13.859], [0.948, 7.737, 13.923], [0.921, 12.714, 13.833], [0.938, 17.716, 13.833], [4.764, 4.23, 14.265], [4.759, 9.247, 14.29], [4.752, 14.215, 14.288], [4.756, 19.215, 14.274], [2.399, 1.734, 14.098], [2.399, 6.745, 14.096], [2.381, 11.747, 14.073], [2.391, 16.734, 14.089], [3.304, 3.171, 14.546], [3.307, 8.179, 14.56], [3.264, 13.19, 14.531], [3.28, 18.178, 14.532], [3.73, 0.687, 14.582], [3.724, 5.696, 14.57], [3.716, 10.718, 14.561], [3.73, 15.702, 14.585], [0.491, 4.144, 15.866], [0.464, 9.228, 15.905], [0.454, 14.044, 15.894], [0.467, 19.051, 15.875], [7.338, 14.42, 18.07], [4.911, 12.921, 18.042], [7.325, 17.189, 18.054], [4.915, 15.888, 18.069], [7.329, 20.18, 18.067], [4.917, 18.667, 18.046], [7.332, 22.898, 18.061], [4.928, 21.545, 18.067], [7.328, 25.901, 18.056], [4.92, 24.41, 18.046], [7.337, 28.65, 18.072], [4.919, 27.2, 18.072], [7.324, 31.558, 18.051], [4.914, 30.152, 18.04], [4.14, 14.39, 20.148], [6.546, 12.971, 20.145], [4.16, 17.29, 20.131], [6.541, 15.82, 20.155], [4.144, 20.096, 20.148], [6.544, 18.687, 20.139], [4.146, 22.989, 20.145], [6.537, 21.543, 20.16], [4.156, 25.79, 20.136], [6.545, 24.396, 20.138], [4.14, 28.693, 20.149], [6.541, 27.26, 20.158], [4.182, 31.538, 20.103], [6.546, 30.11, 20.143], [5.762, 14.395, 22.22], [3.362, 12.966, 22.22], [5.762, 17.253, 22.22], [3.362, 15.824, 22.22], [5.762, 20.112, 22.22], [3.362, 18.682, 22.22], [5.762, 22.97, 22.22], [3.362, 21.541, 22.22], [5.762, 25.828, 22.22], [3.362, 24.399, 22.22], [5.762, 28.687, 22.22], [3.362, 27.258, 22.22], [5.762, 31.545, 22.22], [3.362, 30.116, 22.22], [7.363, 14.395, 24.407], [4.962, 12.966, 24.407], [7.363, 17.253, 24.407], [4.962, 15.824, 24.407], [7.363, 20.112, 24.407], [4.962, 18.682, 24.407], [7.363, 22.97, 24.407], [4.962, 21.541, 24.407], [7.363, 25.828, 24.407], [4.962, 24.399, 24.407], [7.363, 28.687, 24.407], [4.962, 27.258, 24.407], [7.363, 31.545, 24.407], [4.962, 30.116, 24.407]]}, "run_times": ["search of a film's placings with PET-MAD (152 atoms): 53 s on 16 vCPUs (Intel Xeon).", "r²SCAN+rVV10 relaxation of a slab, 5 runs (56 to 152 atoms): 40 to 350 s each on 16 vCPUs (AMD EPYC).", "r²SCAN+rVV10 levels of a slab (152 atoms): 139 s on 16 vCPUs (AMD EPYC)."]}